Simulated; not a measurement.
{"material": "amorphous Hf₀.₅Ti₀.₅O₁.₄₅N₀.₃₆ on GaN", "family": "amorphous insulators on GaN and silicon carbide", "design": {"channel": "GaN", "host": "Hf", "guest": "Ti", "share": 0.5, "nitrogen": 0.2}, "what": "one periodic stack of amorphous Hf₀.₅Ti₀.₅O₁.₄₅N₀.₃₆ and GaN(0001), with two interfaces", "formula": "Ga120Hf20Ti20H18N136O65", "method": "Quenched from the melt with the learned potential PET-MAD, and partly relaxed in r²SCAN with the channel's inner planes held. The barriers use this stack's line-up, HSE06 edges for the channel, and dielectric-dependent PBE0 edges for the vibrating glass. The channel is two mirrored halves, whose backs are capped with hydrogen and face each other across a gap.", "check_against_measurements": {"summary": "Barriers for holes were compared with 18 photoemission values from three groups, mostly of simple oxides on GaN. A change of insulator within one group's values was 0.63 eV off, against 1.03 eV for predicting no change, but among the metal oxides alone it was hardly better than predicting no change. Barriers for electrons failed the same check (1.6 eV off, no better than no change), and oxynitrides, the interface's own dipole and the other properties are unchecked.", "properties": {"barrier for holes": {"bar": "missed, with an error in a change of 0.63 eV, where 0.5 was allowed and predicting no change gives 1.03", "least_change_taken_as_resolved": "0.65 eV"}}, "failed": {"barrier for electrons": "an error in a change of 1.63 eV, against a bar of 0.50 and 1.60 for predicting no change"}}, "known_limit": "Against 12 measured cases on GaN and SiC, ten of this method's conduction edges were within about 0.8 eV, as often high as low. MgO's was about 3 eV too low, and that of an oxide of Al and Ti 1.5 eV too high. So a change in the barrier for electrons between insulators was no better than predicting none.", "caveats": ["By our own rule, a cell is partly crystallised if its cations' strongest Bragg peak is over half a perfect crystal's. Glassy ones have 0.15 to 0.4 of it, and some lie between.", "The hybrid's gaps of these glasses can miss those of real films by about 2 eV either way. Silica's is 9.9 eV against a measured 8.9 (Afanas'ev and Stesmans, 2000), and MgO's barriers on GaN are 2.3 eV for holes and 0.1 for electrons, against a measured 1.2 and 2.8 (Supardan and colleagues, 2019)."], "against_photoemission": "This very pair wasn't compared. In the check's HfO₂ on GaN, the barrier for holes is 0.31 eV above the median of 2 series of measurements (whose values span 1.3 eV). In the check's TiO₂ on GaN, the insulator's conduction edge over the channel's valence edge is 0.53 eV above one group's measured value, and the barrier for holes is 0.34 eV above one group's measured value. Nitrogen moves the valence edge, and this design may miss by another amount.", "quench_ps": 13.8, "partly_crystallised": false, "strongest_bragg_peak_of_the_cations": 0.383, "barriers_ev": {"electrons": 0.818, "holes": 0.033}, "r2scan_gap_at_one_k_point_ev": 2.251, "largest_force_left_ev_angstrom": 0.085, "structure_from_learned_potential": {"lattice_angstrom": [[9.567, 5.524, 0.0], [-9.567, 5.524, 0.0], [0.0, 0.0, 46.399]], "sites_fractional": [["Ga", 0.9982, 0.5016, 0.6014], ["Ga", 0.1645, 0.8398, 0.6039], ["Ga", 0.9976, 0.9988, 0.6043], ["Ga", 0.1634, 0.3326, 0.6053], ["Ga", 0.3302, 0.6734, 0.6005], ["Ga", 0.3324, 0.1714, 0.6055], ["Ga", 0.4943, 0.5012, 0.6061], ["Ga", 0.6595, 0.8327, 0.605], ["Ga", 0.4995, 0.0032, 0.6045], ["Ga", 0.6646, 0.3336, 0.6033], ["Ga", 0.8289, 0.6693, 0.6061], ["Ga", 0.8318, 0.1652, 0.606], ["N", 0.1614, 0.671, 0.5893], ["N", 0.3332, 0.0049, 0.5908], ["N", 0.1648, 0.1668, 0.5908], ["N", 0.3287, 0.5011, 0.5912], ["N", 0.499, 0.8385, 0.5892], ["N", 0.4985, 0.3375, 0.5914], ["N", 0.6612, 0.666, 0.592], ["N", 0.8295, 0.9978, 0.5915], ["N", 0.6697, 0.17, 0.5905], ["N", 0.83, 0.5029, 0.5909], ["N", 0.9947, 0.8323, 0.5905], ["N", 0.997, 0.3327, 0.5913], ["Ga", 0.1659, 0.6678, 0.5477], ["Ga", 0.3337, 0.0009, 0.5488], ["Ga", 0.1666, 0.1664, 0.5489], ["Ga", 0.3329, 0.4992, 0.5488], ["Ga", 0.501, 0.835, 0.5479], ["Ga", 0.4994, 0.3338, 0.5489], ["Ga", 0.666, 0.6665, 0.5494], ["Ga", 0.8328, 0.9996, 0.5491], ["Ga", 0.6676, 0.1669, 0.5487], ["Ga", 0.8325, 0.5008, 0.5486], ["Ga", 0.9991, 0.833, 0.5487], ["Ga", 0.9995, 0.3322, 0.5488], ["N", 0.0, 0.5, 0.5349], ["N", 0.1667, 0.8333, 0.5349], ["N", 0.0, 0.0, 0.5349], ["N", 0.1667, 0.3333, 0.5349], ["N", 0.3333, 0.6667, 0.5349], ["N", 0.3333, 0.1667, 0.5349], ["N", 0.5, 0.5, 0.5349], ["N", 0.6667, 0.8333, 0.5349], ["N", 0.5, 0.0, 0.5349], ["N", 0.6667, 0.3333, 0.5349], ["N", 0.8333, 0.6667, 0.5349], ["N", 0.8333, 0.1667, 0.5349], ["Ga", 0.0, 0.5, 0.4928], ["Ga", 0.1667, 0.8333, 0.4928], ["Ga", 0.0, 0.0, 0.4928], ["Ga", 0.1667, 0.3333, 0.4928], ["Ga", 0.3333, 0.6667, 0.4928], ["Ga", 0.3333, 0.1667, 0.4928], ["Ga", 0.5, 0.5, 0.4928], ["Ga", 0.6667, 0.8333, 0.4928], ["Ga", 0.5, 0.0, 0.4928], ["Ga", 0.6667, 0.3333, 0.4928], ["Ga", 0.8333, 0.6667, 0.4928], ["Ga", 0.8333, 0.1667, 0.4928], ["N", 0.1667, 0.6667, 0.479], ["N", 0.3333, 1.0, 0.479], ["N", 0.1667, 0.1667, 0.479], ["N", 0.3333, 0.5, 0.479], ["N", 0.5, 0.8333, 0.479], ["N", 0.5, 0.3333, 0.479], ["N", 0.6667, 0.6667, 0.479], ["N", 0.8333, 1.0, 0.479], ["N", 0.6667, 0.1667, 0.479], ["N", 0.8333, 0.5, 0.479], ["N", 0.0, 0.8333, 0.479], ["N", 1.0, 0.3333, 0.479], ["Ga", 0.1667, 0.6667, 0.4368], ["Ga", 0.3333, 1.0, 0.4368], ["Ga", 0.1667, 0.1667, 0.4368], ["Ga", 0.3333, 0.5, 0.4368], ["Ga", 0.5, 0.8333, 0.4368], ["Ga", 0.5, 0.3333, 0.4368], ["Ga", 0.6667, 0.6667, 0.4368], ["Ga", 0.8333, 1.0, 0.4368], ["Ga", 0.6667, 0.1667, 0.4368], ["Ga", 0.8333, 0.5, 0.4368], ["Ga", 0.0, 0.8333, 0.4368], ["Ga", 1.0, 0.3333, 0.4368], ["N", 0.0, 0.5, 0.423], ["N", 0.1667, 0.8333, 0.423], ["N", 0.0, 0.0, 0.423], ["N", 0.1667, 0.3333, 0.423], ["N", 0.3333, 0.6667, 0.423], ["N", 0.3333, 0.1667, 0.423], ["N", 0.5, 0.5, 0.423], ["N", 0.6667, 0.8333, 0.423], ["N", 0.5, 0.0, 0.423], ["N", 0.6667, 0.3333, 0.423], ["N", 0.8333, 0.6667, 0.423], ["N", 0.8333, 0.1667, 0.423], ["Ga", 0.0, 0.5, 0.3808], ["Ga", 0.1667, 0.8333, 0.3808], ["Ga", 0.0, 0.0, 0.3808], ["Ga", 0.1667, 0.3333, 0.3808], ["Ga", 0.3333, 0.6667, 0.3808], ["Ga", 0.3333, 0.1667, 0.3808], ["Ga", 0.5, 0.5, 0.3808], ["Ga", 0.6667, 0.8333, 0.3808], ["Ga", 0.5, 0.0, 0.3808], ["Ga", 0.6667, 0.3333, 0.3808], ["Ga", 0.8333, 0.6667, 0.3808], ["Ga", 0.8333, 0.1667, 0.3808], ["N", 0.1667, 0.6667, 0.367], ["N", 0.3333, 1.0, 0.367], ["N", 0.1667, 0.1667, 0.367], ["N", 0.3333, 0.5, 0.367], ["N", 0.5, 0.8333, 0.367], ["N", 0.5, 0.3333, 0.367], ["N", 0.6667, 0.6667, 0.367], ["N", 0.8333, 1.0, 0.367], ["N", 0.6667, 0.1667, 0.367], ["N", 0.8333, 0.5, 0.367], ["N", 0.0, 0.8333, 0.367], ["N", 1.0, 0.3333, 0.367], ["H", 0.3333, 1.0, 0.345], ["H", 0.1667, 0.1667, 0.345], ["H", 0.3333, 0.5, 0.345], ["H", 0.5, 0.8333, 0.345], ["H", 0.6667, 0.6667, 0.345], ["H", 0.6667, 0.1667, 0.345], ["H", 0.8333, 0.5, 0.345], ["H", 0.0, 0.8333, 0.345], ["H", 1.0, 0.3333, 0.345], ["Ga", 0.9997, 0.5011, 0.9981], ["Ga", 0.1643, 0.8356, 0.999], ["Ga", 0.0, 0.0006, 0.0006], ["Ga", 0.1709, 0.3368, 0.0008], ["Ga", 0.3325, 0.6677, 0.0003], ["Ga", 0.334, 0.1668, 0.002], ["Ga", 0.5049, 0.5072, 0.0013], ["Ga", 0.6666, 0.8376, 0.002], ["Ga", 0.5004, 0.9986, 0.9993], ["Ga", 0.6685, 0.3382, 0.9985], ["Ga", 0.8318, 0.6665, 0.9982], ["Ga", 0.8385, 0.1725, 0.9981], ["N", 0.1661, 0.6696, 0.0126], ["N", 0.3345, 0.9996, 0.0136], ["N", 0.1666, 0.1657, 0.0147], ["N", 0.3365, 0.5042, 0.0142], ["N", 0.499, 0.8345, 0.0143], ["N", 0.5011, 0.3371, 0.0138], ["N", 0.6696, 0.6712, 0.0141], ["N", 0.8342, 0.0038, 0.0135], ["N", 0.6678, 0.168, 0.0116], ["N", 0.8346, 0.5035, 0.0138], ["N", 0.9974, 0.833, 0.0135], ["N", 0.0036, 0.3377, 0.0136], ["Ga", 0.1659, 0.6667, 0.0552], ["Ga", 0.3334, 0.9993, 0.0559], ["Ga", 0.1664, 0.1664, 0.0564], ["Ga", 0.3337, 0.5006, 0.0562], ["Ga", 0.4995, 0.8335, 0.0562], ["Ga", 0.5009, 0.3341, 0.056], ["Ga", 0.6679, 0.6671, 0.0562], ["Ga", 0.8339, 0.0013, 0.0558], ["Ga", 0.6672, 0.1671, 0.0549], ["Ga", 0.8339, 0.5008, 0.0554], ["Ga", 0.9994, 0.8328, 0.0556], ["Ga", 0.0002, 0.3342, 0.0555], ["N", 0.0, 0.5, 0.0698], ["N", 0.1667, 0.8333, 0.0698], ["N", 0.0, 0.0, 0.0698], ["N", 0.1667, 0.3333, 0.0698], ["N", 0.3333, 0.6667, 0.0698], ["N", 0.3333, 0.1667, 0.0698], ["N", 0.5, 0.5, 0.0698], ["N", 0.6667, 0.8333, 0.0698], ["N", 0.5, 0.0, 0.0698], ["N", 0.6667, 0.3333, 0.0698], ["N", 0.8333, 0.6667, 0.0698], ["N", 0.8333, 0.1667, 0.0698], ["Ga", 0.0, 0.5, 0.1119], ["Ga", 0.1667, 0.8333, 0.1119], ["Ga", 0.0, 0.0, 0.1119], ["Ga", 0.1667, 0.3333, 0.1119], ["Ga", 0.3333, 0.6667, 0.1119], ["Ga", 0.3333, 0.1667, 0.1119], ["Ga", 0.5, 0.5, 0.1119], ["Ga", 0.6667, 0.8333, 0.1119], ["Ga", 0.5, 0.0, 0.1119], ["Ga", 0.6667, 0.3333, 0.1119], ["Ga", 0.8333, 0.6667, 0.1119], ["Ga", 0.8333, 0.1667, 0.1119], ["N", 0.1667, 0.6667, 0.1257], ["N", 0.3333, 1.0, 0.1257], ["N", 0.1667, 0.1667, 0.1257], ["N", 0.3333, 0.5, 0.1257], ["N", 0.5, 0.8333, 0.1257], ["N", 0.5, 0.3333, 0.1257], ["N", 0.6667, 0.6667, 0.1257], ["N", 0.8333, 1.0, 0.1257], ["N", 0.6667, 0.1667, 0.1257], ["N", 0.8333, 0.5, 0.1257], ["N", 0.0, 0.8333, 0.1257], ["N", 1.0, 0.3333, 0.1257], ["Ga", 0.1667, 0.6667, 0.1679], ["Ga", 0.3333, 1.0, 0.1679], ["Ga", 0.1667, 0.1667, 0.1679], ["Ga", 0.3333, 0.5, 0.1679], ["Ga", 0.5, 0.8333, 0.1679], ["Ga", 0.5, 0.3333, 0.1679], ["Ga", 0.6667, 0.6667, 0.1679], ["Ga", 0.8333, 1.0, 0.1679], ["Ga", 0.6667, 0.1667, 0.1679], ["Ga", 0.8333, 0.5, 0.1679], ["Ga", 0.0, 0.8333, 0.1679], ["Ga", 1.0, 0.3333, 0.1679], ["N", 0.0, 0.5, 0.1817], ["N", 0.1667, 0.8333, 0.1817], ["N", 0.0, 0.0, 0.1817], ["N", 0.1667, 0.3333, 0.1817], ["N", 0.3333, 0.6667, 0.1817], ["N", 0.3333, 0.1667, 0.1817], ["N", 0.5, 0.5, 0.1817], ["N", 0.6667, 0.8333, 0.1817], ["N", 0.5, 0.0, 0.1817], ["N", 0.6667, 0.3333, 0.1817], ["N", 0.8333, 0.6667, 0.1817], ["N", 0.8333, 0.1667, 0.1817], ["Ga", 0.0, 0.5, 0.2239], ["Ga", 0.1667, 0.8333, 0.2239], ["Ga", 0.0, 0.0, 0.2239], ["Ga", 0.1667, 0.3333, 0.2239], ["Ga", 0.3333, 0.6667, 0.2239], ["Ga", 0.3333, 0.1667, 0.2239], ["Ga", 0.5, 0.5, 0.2239], ["Ga", 0.6667, 0.8333, 0.2239], ["Ga", 0.5, 0.0, 0.2239], ["Ga", 0.6667, 0.3333, 0.2239], ["Ga", 0.8333, 0.6667, 0.2239], ["Ga", 0.8333, 0.1667, 0.2239], ["N", 0.1667, 0.6667, 0.2377], ["N", 0.3333, 1.0, 0.2377], ["N", 0.1667, 0.1667, 0.2377], ["N", 0.3333, 0.5, 0.2377], ["N", 0.5, 0.8333, 0.2377], ["N", 0.5, 0.3333, 0.2377], ["N", 0.6667, 0.6667, 0.2377], ["N", 0.8333, 1.0, 0.2377], ["N", 0.6667, 0.1667, 0.2377], ["N", 0.8333, 0.5, 0.2377], ["N", 0.0, 0.8333, 0.2377], ["N", 1.0, 0.3333, 0.2377], ["H", 0.3333, 1.0, 0.2597], ["H", 0.1667, 0.1667, 0.2597], ["H", 0.3333, 0.5, 0.2597], ["H", 0.5, 0.8333, 0.2597], ["H", 0.6667, 0.6667, 0.2597], ["H", 0.6667, 0.1667, 0.2597], ["H", 0.8333, 0.5, 0.2597], ["H", 0.0, 0.8333, 0.2597], ["H", 1.0, 0.3333, 0.2597], ["N", 0.8246, 0.6675, 0.6478], ["O", 0.4743, 0.9884, 0.7485], ["O", 0.6789, 0.3665, 0.96], ["O", 0.8865, 0.2927, 0.7682], ["O", 0.3257, 0.8371, 0.9127], ["O", 0.5134, 0.5192, 0.9592], ["Hf", 0.01, 0.1569, 0.6701], ["O", 0.5311, 0.7188, 0.9121], ["N", 0.1292, 0.7815, 0.7562], ["O", 0.1551, 0.8698, 0.9599], ["Hf", 0.5473, 0.3175, 0.8863], ["N", 0.9909, 0.8382, 0.8013], ["Ti", 0.4791, 0.5989, 0.7385], ["O", 0.4573, 0.31, 0.8054], ["O", 0.8153, 0.4925, 0.8048], ["Hf", 0.7961, 0.2702, 0.7262], ["Hf", 0.4414, 0.6706, 0.6676], ["O", 0.6734, 0.3437, 0.6443], ["Hf", 0.8363, 0.5014, 0.9368], ["Ti", 0.3044, 0.3226, 0.7853], ["Ti", 0.8648, 0.6874, 0.823], ["O", 0.3735, 0.7565, 0.7909], ["O", 0.7863, 0.5917, 0.7529], ["O", 0.485, 0.3095, 0.6955], ["O", 0.6541, 0.5824, 0.8108], ["O", 0.0019, 0.5201, 0.6425], ["O", 0.4224, 0.5296, 0.7005], ["N", 0.4614, 0.4513, 0.7593], ["O", 0.4871, 0.6643, 0.8454], ["Hf", 0.9538, 0.6534, 0.7299], ["O", 0.09, 0.1921, 0.9082], ["N", 0.8191, 0.6755, 0.9565], ["N", 0.3495, 0.1925, 0.6473], ["O", 0.4719, 0.1391, 0.9074], ["O", 0.1049, 0.0293, 0.6923], ["O", 0.5932, 0.5246, 0.8726], ["Ti", 0.0295, 0.1819, 0.9448], ["Hf", 0.6574, 0.7706, 0.8737], ["Hf", 0.484, 0.4771, 0.8357], ["O", 0.8762, 0.7811, 0.7086], ["N", 0.197, 0.3219, 0.9608], ["O", 0.9699, 0.2881, 0.7027], ["Hf", 0.6569, 0.9951, 0.6715], ["O", 0.6432, 0.8247, 0.9615], ["Ti", 0.1979, 0.1476, 0.8853], ["O", 0.4726, 0.9638, 0.9589], ["O", 0.3619, 0.0327, 0.6909], ["O", 0.2253, 0.5894, 0.6859], ["Hf", 0.3414, 0.0106, 0.9352], ["Ti", 0.9521, 0.811, 0.6707], ["O", 0.3073, 0.5901, 0.7456], ["Hf", 0.6719, 0.1126, 0.8471], ["Ti", 0.1642, 0.9443, 0.778], ["Ti", 0.3771, 0.3505, 0.6743], ["O", 0.6345, 0.2868, 0.7511], ["N", 0.5338, 0.0428, 0.6439], ["Hf", 0.9197, 0.3953, 0.8056], ["N", 0.3308, 0.9909, 0.8003], ["Hf", 0.9825, 0.9954, 0.8239], ["O", 0.6691, 0.954, 0.8682], ["N", 0.9807, 0.005, 0.7484], ["Hf", 0.6385, 0.4507, 0.7766], ["Ti", 0.3464, 0.1209, 0.8299], ["O", 0.1497, 0.3049, 0.6445], ["Hf", 0.1487, 0.7885, 0.8766], ["Ti", 0.5335, 0.1775, 0.666], ["Ti", 0.4621, 0.9497, 0.7861], ["Ti", 0.4413, 0.7988, 0.9356], ["Ti", 0.1488, 0.1319, 0.7298], ["N", 0.2783, 0.1097, 0.7485], ["O", 0.7389, 0.4034, 0.9004], ["O", 0.3545, 0.268, 0.8577], ["O", 0.9992, 0.0081, 0.9594], ["O", 0.7943, 0.7989, 0.91], ["O", 0.0053, 0.9911, 0.6446], ["O", 0.3542, 0.1763, 0.9615], ["N", 0.6394, 0.1545, 0.6969], ["O", 0.0615, 0.0914, 0.8601], ["O", 0.5172, 0.8288, 0.6934], ["Hf", 0.9869, 0.8405, 0.9337], ["O", 0.9021, 0.0907, 0.802], ["O", 0.2038, 0.2852, 0.6981], ["O", 0.4627, 0.502, 0.6468], ["O", 0.8155, 0.8163, 0.8436], ["O", 0.7866, 0.0677, 0.7402], ["O", 0.0522, 0.5258, 0.7375], ["O", 0.616, 0.0412, 0.8085], ["O", 0.9843, 0.5006, 0.9591], ["O", 0.0066, 0.6985, 0.9102], ["O", 0.6478, 0.7613, 0.741], ["O", 0.6166, 0.8192, 0.6441], ["Ti", 0.2316, 0.0216, 0.6661], ["O", 0.1884, 0.1235, 0.8058], ["Hf", 0.8368, 0.5028, 0.6659], ["Ti", 0.8109, 0.9025, 0.7263], ["N", 0.3007, 0.4389, 0.8125], ["O", 0.5421, 0.1931, 0.8504], ["O", 0.3381, 0.6715, 0.9601], ["O", 0.8796, 0.1832, 0.9593], ["O", 0.1391, 0.2799, 0.7545], ["Ti", 0.1499, 0.6784, 0.6611], ["Hf", 0.3002, 0.6256, 0.8251], ["Hf", 0.1657, 0.4446, 0.7164], ["O", 0.319, 0.7006, 0.6395], ["O", 0.2379, 0.986, 0.856], ["O", 0.8525, 0.2755, 0.84], ["O", 0.2329, 0.6894, 0.8578], ["N", 0.1161, 0.5527, 0.8001], ["N", 0.1598, 0.8494, 0.6454], ["Hf", 0.4624, 0.1396, 0.7288], ["O", 0.8275, 0.9842, 0.6899], ["N", 0.0193, 0.6835, 0.6861], ["Ti", 0.6597, 0.7006, 0.9402], ["O", 0.8436, 0.1409, 0.646], ["Ti", 0.3645, 0.3429, 0.9471], ["Ti", 0.1879, 0.6509, 0.7663], ["Ti", 0.9363, 0.1437, 0.7652], ["O", 0.1671, 0.9855, 0.9085], ["O", 0.9816, 0.6945, 0.851], ["O", 0.8193, 0.4492, 0.7072], ["O", 0.3754, 0.3157, 0.9099]]}, "structure_after_r2scan": {"lattice_angstrom": [[9.567, 5.524, 0.0], [-9.567, 5.524, 0.0], [0.0, 0.0, 46.399]], "sites_fractional": [["Ga", 0.0002, 0.4993, 0.6018], ["Ga", 0.1664, 0.8363, 0.6045], ["Ga", 0.9998, 0.9962, 0.6049], ["Ga", 0.165, 0.3301, 0.6055], ["Ga", 0.3325, 0.6707, 0.6011], ["Ga", 0.3343, 0.1689, 0.6061], ["Ga", 0.4964, 0.4986, 0.6065], ["Ga", 0.6608, 0.8297, 0.6049], ["Ga", 0.5021, 0.0011, 0.6052], ["Ga", 0.667, 0.3314, 0.6039], ["Ga", 0.8313, 0.6672, 0.6068], ["Ga", 0.8338, 0.1623, 0.6064], ["N", 0.1637, 0.6683, 0.5896], ["N", 0.3353, 0.0028, 0.5912], ["N", 0.1667, 0.1646, 0.591], ["N", 0.3311, 0.4988, 0.5913], ["N", 0.5004, 0.8362, 0.5894], ["N", 0.5008, 0.3353, 0.5918], ["N", 0.6633, 0.6634, 0.5921], ["N", 0.8315, 0.9954, 0.5916], ["N", 0.6718, 0.1683, 0.5908], ["N", 0.8322, 0.5008, 0.5912], ["N", 0.997, 0.83, 0.5908], ["N", 0.9984, 0.3304, 0.5914], ["Ga", 0.1662, 0.6677, 0.5479], ["Ga", 0.334, 0.0008, 0.5492], ["Ga", 0.1669, 0.1661, 0.5491], ["Ga", 0.3331, 0.499, 0.549], ["Ga", 0.501, 0.8349, 0.5482], ["Ga", 0.4996, 0.3336, 0.5492], ["Ga", 0.6663, 0.6661, 0.5495], ["Ga", 0.8331, 0.9994, 0.5493], ["Ga", 0.6678, 0.1667, 0.549], ["Ga", 0.8327, 0.5007, 0.5489], ["Ga", 0.9993, 0.8327, 0.549], ["Ga", 0.9995, 0.3319, 0.549], ["N", 0.0, 0.5, 0.5349], ["N", 0.1667, 0.8333, 0.5349], ["N", 0.0, 0.0, 0.5349], ["N", 0.1667, 0.3333, 0.5349], ["N", 0.3333, 0.6667, 0.5349], ["N", 0.3333, 0.1667, 0.5349], ["N", 0.5, 0.5, 0.5349], ["N", 0.6667, 0.8333, 0.5349], ["N", 0.5, 0.0, 0.5349], ["N", 0.6667, 0.3333, 0.5349], ["N", 0.8333, 0.6667, 0.5349], ["N", 0.8333, 0.1667, 0.5349], ["Ga", 0.0, 0.5, 0.4928], ["Ga", 0.1667, 0.8333, 0.4928], ["Ga", 0.0, 0.0, 0.4928], ["Ga", 0.1667, 0.3333, 0.4928], ["Ga", 0.3333, 0.6667, 0.4928], ["Ga", 0.3333, 0.1667, 0.4928], ["Ga", 0.5, 0.5, 0.4928], ["Ga", 0.6667, 0.8333, 0.4928], ["Ga", 0.5, 0.0, 0.4928], ["Ga", 0.6667, 0.3333, 0.4928], ["Ga", 0.8333, 0.6667, 0.4928], ["Ga", 0.8333, 0.1667, 0.4928], ["N", 0.1667, 0.6667, 0.479], ["N", 0.3333, 1.0, 0.479], ["N", 0.1667, 0.1667, 0.479], ["N", 0.3333, 0.5, 0.479], ["N", 0.5, 0.8333, 0.479], ["N", 0.5, 0.3333, 0.479], ["N", 0.6667, 0.6667, 0.479], ["N", 0.8333, 1.0, 0.479], ["N", 0.6667, 0.1667, 0.479], ["N", 0.8333, 0.5, 0.479], ["N", 0.0, 0.8333, 0.479], ["N", 1.0, 0.3333, 0.479], ["Ga", 0.1667, 0.6667, 0.4368], ["Ga", 0.3333, 1.0, 0.4368], ["Ga", 0.1667, 0.1667, 0.4368], ["Ga", 0.3333, 0.5, 0.4368], ["Ga", 0.5, 0.8333, 0.4368], ["Ga", 0.5, 0.3333, 0.4368], ["Ga", 0.6667, 0.6667, 0.4368], ["Ga", 0.8333, 1.0, 0.4368], ["Ga", 0.6667, 0.1667, 0.4368], ["Ga", 0.8333, 0.5, 0.4368], ["Ga", 0.0, 0.8333, 0.4368], ["Ga", 1.0, 0.3333, 0.4368], ["N", 0.0, 0.5, 0.423], ["N", 0.1667, 0.8333, 0.423], ["N", 0.0, 0.0, 0.423], ["N", 0.1667, 0.3333, 0.423], ["N", 0.3333, 0.6667, 0.423], ["N", 0.3333, 0.1667, 0.423], ["N", 0.5, 0.5, 0.423], ["N", 0.6667, 0.8333, 0.423], ["N", 0.5, 0.0, 0.423], ["N", 0.6667, 0.3333, 0.423], ["N", 0.8333, 0.6667, 0.423], ["N", 0.8333, 0.1667, 0.423], ["Ga", 0.0, 0.5, 0.3808], ["Ga", 0.1667, 0.8333, 0.3808], ["Ga", 0.0, 0.0, 0.3808], ["Ga", 0.1667, 0.3333, 0.3808], ["Ga", 0.3333, 0.6667, 0.3808], ["Ga", 0.3333, 0.1667, 0.3808], ["Ga", 0.5, 0.5, 0.3808], ["Ga", 0.6667, 0.8333, 0.3808], ["Ga", 0.5, 0.0, 0.3808], ["Ga", 0.6667, 0.3333, 0.3808], ["Ga", 0.8333, 0.6667, 0.3808], ["Ga", 0.8333, 0.1667, 0.3808], ["N", 0.1667, 0.6667, 0.367], ["N", 0.3333, 1.0, 0.367], ["N", 0.1667, 0.1667, 0.367], ["N", 0.3333, 0.5, 0.367], ["N", 0.5, 0.8333, 0.367], ["N", 0.5, 0.3333, 0.367], ["N", 0.6667, 0.6667, 0.367], ["N", 0.8333, 1.0, 0.367], ["N", 0.6667, 0.1667, 0.367], ["N", 0.8333, 0.5, 0.367], ["N", 0.0, 0.8333, 0.367], ["N", 1.0, 0.3333, 0.367], ["H", 0.3333, 1.0, 0.345], ["H", 0.1667, 0.1667, 0.345], ["H", 0.3333, 0.5, 0.345], ["H", 0.5, 0.8333, 0.345], ["H", 0.6667, 0.6667, 0.345], ["H", 0.6667, 0.1667, 0.345], ["H", 0.8333, 0.5, 0.345], ["H", 0.0, 0.8333, 0.345], ["H", 1.0, 0.3333, 0.345], ["Ga", 0.0, 0.4994, 0.9985], ["Ga", 0.1634, 0.8336, 0.9992], ["Ga", 0.9999, 0.9992, 0.0], ["Ga", 0.171, 0.3343, 0.0005], ["Ga", 0.3323, 0.6656, 0.0003], ["Ga", 0.334, 0.1643, 0.0024], ["Ga", 0.5046, 0.5054, 0.0016], ["Ga", 0.6668, 0.8356, 0.0019], ["Ga", 0.5003, 0.9959, 0.9994], ["Ga", 0.6684, 0.3371, 0.9987], ["Ga", 0.8322, 0.665, 0.9984], ["Ga", 0.8392, 0.1715, 0.9982], ["N", 0.1666, 0.6683, 0.0128], ["N", 0.3346, 0.9973, 0.0137], ["N", 0.1662, 0.1634, 0.0146], ["N", 0.3361, 0.5021, 0.0143], ["N", 0.4991, 0.8321, 0.0144], ["N", 0.5009, 0.3356, 0.014], ["N", 0.6696, 0.6697, 0.0143], ["N", 0.8343, 0.0025, 0.0134], ["N", 0.6678, 0.1665, 0.0116], ["N", 0.8349, 0.5019, 0.014], ["N", 0.9972, 0.8324, 0.0136], ["N", 0.0044, 0.3361, 0.0137], ["Ga", 0.166, 0.6666, 0.0553], ["Ga", 0.3334, 0.9989, 0.0559], ["Ga", 0.1661, 0.166, 0.0563], ["Ga", 0.3335, 0.5002, 0.0562], ["Ga", 0.4995, 0.8332, 0.0562], ["Ga", 0.5009, 0.334, 0.056], ["Ga", 0.6679, 0.667, 0.0562], ["Ga", 0.8341, 0.0011, 0.0557], ["Ga", 0.6672, 0.167, 0.0548], ["Ga", 0.8339, 0.5007, 0.0555], ["Ga", 0.9992, 0.8329, 0.0556], ["Ga", 0.0004, 0.3341, 0.0555], ["N", 0.0, 0.5, 0.0698], ["N", 0.1667, 0.8333, 0.0698], ["N", 0.0, 0.0, 0.0698], ["N", 0.1667, 0.3333, 0.0698], ["N", 0.3333, 0.6667, 0.0698], ["N", 0.3333, 0.1667, 0.0698], ["N", 0.5, 0.5, 0.0698], ["N", 0.6667, 0.8333, 0.0698], ["N", 0.5, 0.0, 0.0698], ["N", 0.6667, 0.3333, 0.0698], ["N", 0.8333, 0.6667, 0.0698], ["N", 0.8333, 0.1667, 0.0698], ["Ga", 0.0, 0.5, 0.1119], ["Ga", 0.1667, 0.8333, 0.1119], ["Ga", 0.0, 0.0, 0.1119], ["Ga", 0.1667, 0.3333, 0.1119], ["Ga", 0.3333, 0.6667, 0.1119], ["Ga", 0.3333, 0.1667, 0.1119], ["Ga", 0.5, 0.5, 0.1119], ["Ga", 0.6667, 0.8333, 0.1119], ["Ga", 0.5, 0.0, 0.1119], ["Ga", 0.6667, 0.3333, 0.1119], ["Ga", 0.8333, 0.6667, 0.1119], ["Ga", 0.8333, 0.1667, 0.1119], ["N", 0.1667, 0.6667, 0.1257], ["N", 0.3333, 1.0, 0.1257], ["N", 0.1667, 0.1667, 0.1257], ["N", 0.3333, 0.5, 0.1257], ["N", 0.5, 0.8333, 0.1257], ["N", 0.5, 0.3333, 0.1257], ["N", 0.6667, 0.6667, 0.1257], ["N", 0.8333, 1.0, 0.1257], ["N", 0.6667, 0.1667, 0.1257], ["N", 0.8333, 0.5, 0.1257], ["N", 0.0, 0.8333, 0.1257], ["N", 1.0, 0.3333, 0.1257], ["Ga", 0.1667, 0.6667, 0.1679], ["Ga", 0.3333, 1.0, 0.1679], ["Ga", 0.1667, 0.1667, 0.1679], ["Ga", 0.3333, 0.5, 0.1679], ["Ga", 0.5, 0.8333, 0.1679], ["Ga", 0.5, 0.3333, 0.1679], ["Ga", 0.6667, 0.6667, 0.1679], ["Ga", 0.8333, 1.0, 0.1679], ["Ga", 0.6667, 0.1667, 0.1679], ["Ga", 0.8333, 0.5, 0.1679], ["Ga", 0.0, 0.8333, 0.1679], ["Ga", 1.0, 0.3333, 0.1679], ["N", 0.0, 0.5, 0.1817], ["N", 0.1667, 0.8333, 0.1817], ["N", 0.0, 0.0, 0.1817], ["N", 0.1667, 0.3333, 0.1817], ["N", 0.3333, 0.6667, 0.1817], ["N", 0.3333, 0.1667, 0.1817], ["N", 0.5, 0.5, 0.1817], ["N", 0.6667, 0.8333, 0.1817], ["N", 0.5, 0.0, 0.1817], ["N", 0.6667, 0.3333, 0.1817], ["N", 0.8333, 0.6667, 0.1817], ["N", 0.8333, 0.1667, 0.1817], ["Ga", 0.0, 0.5, 0.2239], ["Ga", 0.1667, 0.8333, 0.2239], ["Ga", 0.0, 0.0, 0.2239], ["Ga", 0.1667, 0.3333, 0.2239], ["Ga", 0.3333, 0.6667, 0.2239], ["Ga", 0.3333, 0.1667, 0.2239], ["Ga", 0.5, 0.5, 0.2239], ["Ga", 0.6667, 0.8333, 0.2239], ["Ga", 0.5, 0.0, 0.2239], ["Ga", 0.6667, 0.3333, 0.2239], ["Ga", 0.8333, 0.6667, 0.2239], ["Ga", 0.8333, 0.1667, 0.2239], ["N", 0.1667, 0.6667, 0.2377], ["N", 0.3333, 1.0, 0.2377], ["N", 0.1667, 0.1667, 0.2377], ["N", 0.3333, 0.5, 0.2377], ["N", 0.5, 0.8333, 0.2377], ["N", 0.5, 0.3333, 0.2377], ["N", 0.6667, 0.6667, 0.2377], ["N", 0.8333, 1.0, 0.2377], ["N", 0.6667, 0.1667, 0.2377], ["N", 0.8333, 0.5, 0.2377], ["N", 0.0, 0.8333, 0.2377], ["N", 1.0, 0.3333, 0.2377], ["H", 0.3333, 1.0, 0.2597], ["H", 0.1667, 0.1667, 0.2597], ["H", 0.3333, 0.5, 0.2597], ["H", 0.5, 0.8333, 0.2597], ["H", 0.6667, 0.6667, 0.2597], ["H", 0.6667, 0.1667, 0.2597], ["H", 0.8333, 0.5, 0.2597], ["H", 0.0, 0.8333, 0.2597], ["H", 1.0, 0.3333, 0.2597], ["N", 0.8314, 0.6631, 0.6483], ["O", 0.4771, 0.9703, 0.7489], ["O", 0.6811, 0.3679, 0.9603], ["O", 0.8948, 0.2805, 0.7684], ["O", 0.3249, 0.828, 0.9133], ["O", 0.5146, 0.515, 0.9599], ["Hf", 0.0143, 0.1504, 0.67], ["O", 0.5332, 0.71, 0.9126], ["N", 0.1356, 0.7687, 0.7575], ["O", 0.1522, 0.8642, 0.9603], ["Hf", 0.5538, 0.3036, 0.887], ["N", 0.9969, 0.8209, 0.8025], ["Ti", 0.4867, 0.5854, 0.7395], ["O", 0.4633, 0.2933, 0.8058], ["O", 0.8168, 0.4685, 0.8056], ["Hf", 0.8057, 0.2622, 0.7267], ["Hf", 0.4435, 0.6589, 0.6684], ["O", 0.6792, 0.3377, 0.6448], ["Hf", 0.8405, 0.4984, 0.9369], ["Ti", 0.3125, 0.3024, 0.7857], ["Ti", 0.8691, 0.6686, 0.8235], ["O", 0.378, 0.7395, 0.7923], ["O", 0.7943, 0.5768, 0.7541], ["O", 0.4938, 0.3017, 0.6962], ["O", 0.6599, 0.5647, 0.8115], ["O", 0.005, 0.5139, 0.6429], ["O", 0.4215, 0.5153, 0.7015], ["N", 0.4686, 0.4367, 0.7599], ["O", 0.4905, 0.6444, 0.8454], ["Hf", 0.9611, 0.6428, 0.7306], ["O", 0.0869, 0.2032, 0.9066], ["N", 0.8217, 0.6737, 0.9568], ["N", 0.3541, 0.1853, 0.6478], ["O", 0.4786, 0.1342, 0.9103], ["O", 0.11, 0.0092, 0.693], ["O", 0.5971, 0.5095, 0.8731], ["Ti", 0.0283, 0.1797, 0.944], ["Hf", 0.6591, 0.7523, 0.8734], ["Hf", 0.4893, 0.4583, 0.836], ["O", 0.8802, 0.7688, 0.7096], ["N", 0.1979, 0.3144, 0.9607], ["O", 0.9782, 0.278, 0.7033], ["Hf", 0.6627, 0.9819, 0.6718], ["O", 0.6447, 0.8211, 0.9616], ["Ti", 0.1984, 0.1514, 0.8877], ["O", 0.4703, 0.9538, 0.9595], ["O", 0.3698, 0.0267, 0.6918], ["O", 0.232, 0.5822, 0.687], ["Hf", 0.3389, 0.0017, 0.9357], ["Ti", 0.959, 0.8049, 0.672], ["O", 0.3144, 0.5743, 0.7469], ["Hf", 0.6779, 0.0963, 0.8473], ["Ti", 0.1714, 0.9297, 0.779], ["Ti", 0.3858, 0.3411, 0.6751], ["O", 0.6406, 0.2707, 0.7516], ["N", 0.5383, 0.0332, 0.6447], ["Hf", 0.9256, 0.3769, 0.8063], ["N", 0.3385, 0.9759, 0.8011], ["Hf", 0.9859, 0.9773, 0.8247], ["O", 0.672, 0.9359, 0.8679], ["N", 0.9872, 0.9902, 0.7486], ["Hf", 0.646, 0.4335, 0.7772], ["Ti", 0.3479, 0.0952, 0.8323], ["O", 0.1487, 0.2999, 0.6444], ["Hf", 0.1522, 0.7579, 0.8764], ["Ti", 0.5433, 0.1688, 0.6671], ["Ti", 0.4676, 0.9323, 0.7867], ["Ti", 0.4424, 0.7907, 0.9359], ["Ti", 0.1554, 0.1168, 0.7299], ["N", 0.2855, 0.0989, 0.75], ["O", 0.7448, 0.3932, 0.9012], ["O", 0.357, 0.248, 0.8589], ["O", 0.9977, 0.0059, 0.9589], ["O", 0.7964, 0.79, 0.91], ["O", 0.0121, 0.9866, 0.6449], ["O", 0.3582, 0.1717, 0.9622], ["N", 0.6473, 0.1437, 0.6973], ["O", 0.0672, 0.0586, 0.862], ["O", 0.5277, 0.8163, 0.6945], ["Hf", 0.9874, 0.8373, 0.9327], ["O", 0.9151, 0.0806, 0.8023], ["O", 0.2091, 0.2691, 0.6978], ["O", 0.4674, 0.4949, 0.6472], ["O", 0.8203, 0.7978, 0.8443], ["O", 0.7937, 0.0536, 0.7407], ["O", 0.0622, 0.5159, 0.7377], ["O", 0.6233, 0.0268, 0.8086], ["O", 0.9864, 0.4974, 0.9596], ["O", 0.0105, 0.6949, 0.9107], ["O", 0.6555, 0.748, 0.7428], ["O", 0.6179, 0.8102, 0.6439], ["Ti", 0.2396, 0.0121, 0.6664], ["O", 0.1932, 0.1006, 0.8079], ["Hf", 0.8413, 0.497, 0.6663], ["Ti", 0.8144, 0.8917, 0.7269], ["N", 0.3049, 0.4177, 0.8127], ["O", 0.5475, 0.1754, 0.8522], ["O", 0.3392, 0.6627, 0.9603], ["O", 0.8816, 0.1833, 0.9595], ["O", 0.1459, 0.2642, 0.7543], ["Ti", 0.1546, 0.6696, 0.6622], ["Hf", 0.3028, 0.602, 0.8254], ["Hf", 0.1767, 0.4339, 0.7168], ["O", 0.3216, 0.6895, 0.6401], ["O", 0.2527, 0.9515, 0.8572], ["O", 0.8602, 0.2564, 0.8409], ["O", 0.2326, 0.653, 0.8597], ["N", 0.1203, 0.5367, 0.8004], ["N", 0.1649, 0.8413, 0.6459], ["Hf", 0.468, 0.1229, 0.7301], ["O", 0.835, 0.9752, 0.6901], ["N", 0.0259, 0.6767, 0.6869], ["Ti", 0.6615, 0.6958, 0.9405], ["O", 0.8471, 0.1331, 0.6462], ["Ti", 0.3689, 0.3375, 0.9476], ["Ti", 0.1942, 0.6366, 0.767], ["Ti", 0.9458, 0.1316, 0.7653], ["O", 0.1725, 0.9984, 0.9111], ["O", 0.9843, 0.6677, 0.8512], ["O", 0.8281, 0.4399, 0.7076], ["O", 0.3805, 0.3135, 0.9105]]}, "definitions": "The barrier for holes is the channel's valence edge less the insulator's, and that for electrons is the insulator's conduction edge less the channel's. By our own rule, the glass's valence edge passes over one filled level for every 20 anions, which in oxides usually puts it 0.2 to 0.7 eV under the highest, and with nitrogen can put it further. Its conduction edge passes over up to as many empty levels that are spread over fewer than ten atoms.", "run_times": ["r²SCAN and HSE06 on the channel's crystal (4 atoms): 11 s on 16 vCPUs (Intel Xeon).", "melt, quench and vibrations of the glass with PET-MAD, 6 runs (107 atoms): 1,925 to 3,617 s each on 4 vCPUs (AMD EPYC).", "r²SCAN relaxation of the glass in the DFT code, 6 runs (107 atoms): 217 to 420 s each on 16 vCPUs (AMD EPYC).", "levels of the glass in the DFT code, once with HSE06 and twice with dielectric-dependent PBE0, 6 runs (107 atoms): 442 to 1,060 s each on 16 vCPUs (AMD EPYC, Intel Xeon).", "melt and quench of the insulator on the channel with PET-MAD, 10 runs (289 atoms): 718 to 3,308 s each on 16 vCPUs (AMD EPYC, Intel Xeon).", "r²SCAN relaxation of the stack in the DFT code, 10 runs (379 atoms): 534 to 1,065 s each on 16 vCPUs (AMD EPYC, Intel Xeon)."]}